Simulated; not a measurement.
{"formula": "MnCrO3", "space_group": "P-1", "property": "orbital make-up of the electronic states", "method": {"name": "r²SCAN+U (U = 1.7 eV on Mn and 1 eV on Cr), with Löwdin's projections of the states", "program": "our DFT code", "known_error": "In our tests on eleven compounds of Cr to Ni, VASP's U, which acts on other orbitals than our DFT code's, gave the d states 1 to 9 points more of the valence edge, in one made the lowest empty state another band's, and moved the d states' centre up by up to 0.4 eV and the anion's p down by up to 0.6 in the five where those were compared, while another choice of orbitals often changes a share by 10 to 60% of itself."}, "notes": ["Our DFT code projects the states on free atoms' orbitals, made orthogonal by Löwdin's method, and our own script averages over energy, so counts and shares are approximate.", "A shell's centre is the mean energy of the middle 80% of its filled states, over all its element's atoms, and its marks are the means around their 10% and 90% points. Its count includes its share of the bonds, so a formally empty shell has one too.", "What a shell has below the lowest energy that is counted, as in the 2s bands of N, O and F, is left out, so its count can be short.", "Energies are from the valence-band top, and states are counted down to −12 eV. A shell may have gaps between its marks, so its centre is a mean and needn't be a level. Weight in a distant band can pull a mark far out, and the centre too.", "The U lowers the filled states of the shell that it acts on and raises the empty ones, so these figures depend on its size.", "The shares of the highest filled and the lowest empty state are means over any states that are degenerate with them. Those within 0.3 eV can differ, since a flatter band nearby can outweigh that state.", "The rest of the states lies in shells that aren't named, such as most elements' outer s, or in no orbital, as between the atoms. Most metals' empty p shells aren't projected on, so their neighbours' counts and shares take in part of that weight.", "The remaining notes are on the crystal's structure and ground state.", "In our tests on oxides, the gap in r²SCAN with a U missed measured ones by 0.5 eV on average, and was about as often too wide as too narrow.", "r²SCAN+U can choose the wrong magnetic order, or give one to a crystal that really has none.", "With a U, an order of the d orbitals can distort a crystal far more than it really does."], "caution": "The crystal's structure or ground state is in some doubt; see the notes after the results.", "structure": {"cell": {"a": 4.888, "b": 5.025, "c": 5.281, "alpha": 63.41, "beta": 89.2, "gamma": 62.83}, "sites": [["Mn", "2i", 0.1437, 0.2141, 0.4435], ["Cr", "2i", 0.3473, 0.8063, 0.037], ["O", "2i", 0.0512, 0.0017, 0.2532], ["O", "2i", 0.2695, 0.282, 0.7515], ["O", "2i", 0.4193, 0.3362, 0.2302]], "relaxed_in": "r²SCAN+U (U = 1.7 eV on Mn and 1 eV on Cr)", "starting_structure": "a calculated one from the Open Quantum Materials Database"}, "values": {"filled_shells": {"Mn 3d": {"electrons_per_atom": 4.9, "centre_eV": -3.93, "lower_mark_eV": -6.2, "upper_mark_eV": -1.3}, "Cr 3d": {"electrons_per_atom": 4.1, "centre_eV": -2.55, "lower_mark_eV": -5.8, "upper_mark_eV": -0.5}, "O 2p": {"electrons_per_atom": 5.0, "centre_eV": -3.95, "lower_mark_eV": -6.2, "upper_mark_eV": -1.4}}, "shares_within_0.3_eV_of_the_valence_band_top_percent": {"O 2p": 44, "Cr 3d": 30, "Mn 3d": 22, "the rest": 4}, "shares_within_0.3_eV_of_the_conduction_band_bottom_percent": {"Mn 3d": 48, "O 2p": 33, "Cr 3d": 12, "the rest": 7}, "shares_of_the_highest_filled_state_percent": {"O 2p": 48, "Mn 3d": 27, "Cr 3d": 22, "the rest": 3}, "shares_of_the_lowest_empty_state_percent": {"Mn 3d": 48, "O 2p": 29, "Cr 3d": 16, "the rest": 8}}, "ground_state": {"method": "r²SCAN+U", "program": "our DFT code", "energy_above_hull_meV_per_atom": 41, "magnetic_order": "antiferromagnetic", "kind_of_order_is_decided_in_this_method": false}, "notes_on_the_results": {"notes": ["The remaining notes are on the crystal's structure and ground state.", "The crystal's relaxation began in space group R-3 with 10 atoms in the primitive cell, and didn't keep that symmetry.", "The magnetic order is undecided, since the states that were compared may fill their orbitals differently.", "Against the structure on which the magnetic orders were first compared, the lowest one's relaxation strains the crystal by up to 6.0% and shifts atoms by up to 0.13 Å.", "The electrons with a U may settle in several states, and this is the lowest that a search found in this cell."]}, "run_times": {"this_property": ["Our DFT code, r²SCAN+U single point with density of states (20 atoms, 100 k-points, 924-point k-mesh for the density of states, spin-polarised): 5.0 min on 16 vCPUs (AMD EPYC)."]}}